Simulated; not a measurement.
{"formula": "K3Zn2PdF9", "space_group": "P-3m1", "property": "altermagnetism and spin splitting", "method": {"name": "r²SCAN", "program": "dft", "known_error": "Its classing of a given order agreed with a second analysis for all 137 antiferromagnets in our tests, so it is as sure as the calculated order and structure."}, "notes": ["These values belong to the calculated collinear order, which may well not be the real one, and another order would have others.", "The remaining notes are on the crystal's structure and ground state.", "r²SCAN can choose the wrong magnetic order, or give one to a crystal that really has none."], "caution": "The crystal's structure or ground state is in some doubt; see the notes after the results.", "values": {"is_altermagnet": false, "largest_spin_moment_within_a_sphere_μB": 1.39}, "structure": {"cell": {"a": 5.823, "c": 7.161}, "sites": [["K", "1a", 0, 0, 0], ["K", "2d", "1/3", "2/3", 0.3359], ["Zn", "2d", "1/3", "2/3", 0.8432], ["Pd", "1b", 0, 0, 0.5], ["F", "3e", 0.5, 0, 0], ["F", "6i", 0.1727, 0.8273, 0.6773]], "relaxed_in": "r²SCAN", "starting_structure": "a calculated one from the Alexandria database"}, "ground_state": {"method": "r²SCAN", "program": "dft", "energy_above_hull_meV_per_atom": 12, "magnetic_order": "antiferromagnetic"}, "notes_on_the_results": {"notes": ["In the calculated order, spins are opposed in 2/3 of the Pd–Pd pairs at 5.82 Å and in none at 7.16 Å. The real crystal's pattern can be another.", "It isn't an altermagnet, since a translation takes one spin's atoms to the other's, which makes the two spins' bands the same at every k-point. None of the orders that were searched is one.", "The remaining notes are on the crystal's structure and ground state.", "A non-collinear magnetic order, of which none was calculated, is likely to be lower.", "Without a U, the gap in r²SCAN of a compound with moments on an open d shell can be several times too narrow."]}}